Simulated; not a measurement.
{"property": "capture of carriers at a defect's level", "host": "wurtzite GaN", "formula": "GaN", "space_group": "P6_3mc", "defect": "In on a site of Ga next to Mg on a site of Ga", "symbol": "In_Ga–Mg_Ga", "level": "(0/-1)", "series": ["Capture at the levels of In_Ga–Mg_Ga in wurtzite GaN", "Capture at the (0/-1) level of In_Ga in wurtzite GaN, alone and with a neighbouring defect", "Capture at the (0/-1) level of Mg_Ga in wurtzite GaN, alone and with a neighbouring defect"], "method": "Every value is calculated by DFT, and not measured, in our plane-wave PAW DFT code. Each is under its method's name: the screened hybrid HSE06; DD-r²SCAN, which is r²SCAN with a share of 1/ε∞ = 0.184 of unscreened exact exchange; the middle-range hybrid HISS; or plain r²SCAN, whose gap is too narrow. The cell has 156 sites, on r²SCAN's lattice, with one mean-value k-point and smooth cutoffs centred on 480 eV (HSE06 and HISS) and 510 eV (DD-r²SCAN and r²SCAN). Each charge's start came from a search of many sites, shapes and spins in r²SCAN and HSE06, on an earlier build. HSE06 relaxed those starts. To find two states that a downhill path joins, one charge's structure is then given the other charge and relaxed. Each method relaxed both states at those spins, and followed each along the line through the minima, with closed shells kept unpolarised. Lower electronic states were searched for at both minima's structures, and not at the other points. The points take a looser SCF tolerance than the default, which moved a test's energy by under 0.2 meV. Where the carrier leaves its orbital on the defect, the difference of the two curves is extended as a straight line. Levels have Kumagai and Oba's correction (Phys. Rev. B 89, 195205), and count from that method's own band edges. The ions beyond the cell are added, as a second vibration that a point charge displaces, to the relaxation energies, Huang–Rhys factors, light, barriers and cross-sections. Cross-sections follow Alkauskas, Yan and Van de Walle (Phys. Rev. B 90, 075202), on each method's anharmonic curves. All take HSE06's electron–phonon coupling with the bands within 26 meV of the edge, uncorrected for the cell's charge, and a point charge's Sommerfeld factor at HSE06's harmonic mean mass. That analysis is by our own code. There is no spin–orbit coupling, dispersion term, vibrational entropy or narrowing of the gap by vibrations.", "lab_check": {"result": "This kind missed most of the marks that were set before it was compared with measurements. Only its levels passed. The figures are HSE06's, mostly for Si, Ge and GaN, and no gate oxide or silicon nitride was checked.", "levels": "Passed in HSE06 and DD-r²SCAN, and missed in the other two. 55 of 57 were found, and missed by 0.13 eV on average (10% of the gap), and by up to 0.67. DD-r²SCAN's missed by 0.13, HISS's by 0.18 and r²SCAN's by 0.28. Differences within a host missed by 0.14 eV, which is 90% of their mean size, though those over 0.2 eV had the right sign in 93% of pairs. The only three in oxides (Ga₂O₃ and ZnO) were all about 0.4 eV too shallow (34 to 71% of their depth). HSE06's gaps of GaN and AlN are 8% too narrow, and the other hybrids' 5 to 16% too wide. Oxides' gaps may be further off.", "relaxation_energies": "Missed. 20 were too large by 0.17 eV on average (53% of the measured mean), as an offset and not a factor, and the other hybrids' were larger still. In GaN about 0.07 eV of that comes from how the measured ones are defined. Changes within a host were good to 28%, and those over 0.1 eV had the right sign in 96% of pairs. Ten phonon energies were 37% too low, largely as they leave out the ions beyond the cell.", "light": "Missed. All 16 energies were too low, by 0.45 eV on average (17%; DD-r²SCAN's missed by 12% and HISS's by 11%) and by up to 1.3 in ZnO, though changes over 0.2 eV within a host all had the right sign. Ten widths in GaN were within 11% on average, but their order was unreliable.", "cross_sections": "Missed badly. 30 of 44 got a value. The 16 that release under three times their relaxation energy were off by a median factor of 10, and by up to 10⁵. The other 14 were off by a median factor of about 6,000, and by up to 10¹⁰ or more, nearly all too low, as were all 7 at attractive centres.", "barriers": "Missed. The cross-sections' own had a value for only 11, which missed by 0.02 eV on average, or as much as their size. Of the 16 classical barriers on the curves, 8 were under 0.1 eV, and the rest were 0.12 to 2.3 eV. So a high barrier or a small cross-section here doesn't show that the real capture is slow."}, "known_error": "A random sample, of 69 levels of 25 defects, was repeated in HSE06 in a cell about twice as large, at one k-point. In gaps over 2 eV the levels moved by 0.3% of the gap on average, the relaxation energies by 1.5% of their mean and the barriers by 5% of theirs. In narrower gaps those were 1.3%, 7% and 27%, the last mostly in a few cases. Cross-sections typically moved under twofold, but at worst by over 10⁵ (in Ge). By the later, fuller set of those repeats, about one in nine distances between the minima, and one in seven Huang–Rhys factors, moved by 10% or more. Searching 26 crossings in all coordinates changed their barriers by about 20% of their mean, and lowered 5 by over 0.1 eV. In a small cell, VASP's HSE06 repeated 172 sums of the two relaxation energies to 0.3% of their mean in the wider gaps, and to 0.5% in the narrower. In one more it ended in another electronic state, and was 55% higher. A barrier that rests on an extended curve is rough. Searching 61 defects again, with three times the random moves, found a lower state at 7 of their 183 stable charges (4%).", "definitions": "Q is the mass-weighted distance along the straight line from the higher charge's minimum (x = 0) to the lower's (x = 1). A charge's relaxation energy is its energy at the other's structure above its own minimum. Its phonon energy is from the cell's curvature along Q about that minimum, and its Huang–Rhys factor counts the phonons in its relaxation. A barrier on the curves is the least classical energy at which the two states meet, with the carrier at its band's edge. Tunnelling or a crossing off the line can make a real activation energy far lower, and a repulsive centre's field adds to it. Marcus's is (released − λ)²/4λ, for the mean relaxation energy λ, where the two are within twofold. A capture is inverted if it releases more than the final charge's relaxation energy. Light's energies are vertical ones, between the level and that band's edge. They're given where they lie in the gap and both charges keep the carrier on the defect, and don't show that it glows. A width is at half height, for a Gaussian. It takes one vibration along the line for all those in the cell, and so is narrower than they would give wherever soft and stiff ones both take part. A cross-section is for direct capture by many phonons alone, into one final structure, and is the coefficient over √(3kT/m), with the density-of-states mass. It leaves out capture through excited or hydrogen-like states, other vibrations, Auger capture and light, so a real one can be far larger. The carrier is taken to be in its band, though many oxides trap holes by themselves. A host's atom between the sites, with an empty site beside it, has sometimes just swung aside by about 1 Å, with its bonds whole. A small v is a vacancy.", "band_gap_eV": {"HSE06": 3.21, "DD-r²SCAN": 3.69, "HISS": 4.06, "r²SCAN": 2.36}, "level_above_valence_band_eV": {"HSE06": 0.12, "DD-r²SCAN": 0.37, "HISS": 0.44}, "distance_between_the_minima_u½Å": {"HSE06": 1.34, "DD-r²SCAN": 1.57, "HISS": 1.82}, "longest_move_of_an_atom_Å": {"HSE06": 0.08, "DD-r²SCAN": 0.1, "HISS": 0.12}, "part_of_each_relaxation_energy_from_ions_beyond_the_cell_eV": 0.14, "states": [{"charge": 0, "net_spin_μB": 1, "structure_in_HSE06": "One In lies on a 4-fold site of Ga, with 4 N at 2.09 to 2.12 Å. One Mg lies on a 4-fold site of Ga, with 4 N at 2.00 to 2.17 Å. Those two atoms are 3.19 Å apart.", "relaxation_is_a_rough_one_from_an_extended_curve_in": "HSE06, DD-r²SCAN and HISS", "relaxation_energy_eV": {"HSE06": 0.37, "DD-r²SCAN": 0.37, "HISS": 0.64}, "phonon_energy_meV": {"HSE06": 26, "DD-r²SCAN": 32, "HISS": 36}, "Huang_Rhys_factor": {"HSE06": 10.0, "DD-r²SCAN": 8.7, "HISS": 15.0}}, {"charge": -1, "net_spin_μB": 0, "structure_in_HSE06": "One In lies on a 4-fold site of Ga, with 4 N at 2.07 to 2.13 Å. One Mg lies on a 4-fold site of Ga, with 4 N at 2.03 to 2.05 Å. Those two atoms are 3.20 Å apart.", "relaxation_energy_eV": {"HSE06": 0.5, "DD-r²SCAN": 0.65, "HISS": 0.84}, "phonon_energy_meV": {"HSE06": 42, "DD-r²SCAN": 43, "HISS": 44}, "Huang_Rhys_factor": {"HSE06": 10.0, "DD-r²SCAN": 13.0, "HISS": 17.0}}], "electron_capture": {"reaction": "In_Ga–Mg_Ga(0) + e⁻ → In_Ga–Mg_Ga(-1)", "centre": "neutral", "energy_released_eV": {"HSE06": 3.09, "DD-r²SCAN": 3.32, "HISS": 3.62}, "Marcus's_barrier_eV": {"HSE06": "over 2.5", "DD-r²SCAN": "over 2.5", "HISS": "over 2.5"}, "emitted_light_eV": {"HSE06": 2.59, "DD-r²SCAN": 2.68, "HISS": 2.78}, "its_width_at_0_K_eV": {"HSE06": 0.44, "DD-r²SCAN": 0.46, "HISS": 0.49}, "doubts_on_the_cross_section": "In HSE06 the capture releases over three times its relaxation energy, where one vibration gives far too little, and other routes usually take over.", "direct_multiphonon_cross_section_at_300_K_cm²": {"HSE06": "under 1e-24", "DD-r²SCAN": "under 1e-24", "HISS": "under 1e-24"}, "in_HSE06": {"coupling_eV_per_u½Å": 0.0058, "coupling_taken_at": "In_Ga–Mg_Ga(0)", "Sommerfeld_factor_at_300_K": 1.0}}, "hole_capture": {"reaction": "In_Ga–Mg_Ga(-1) + h⁺ → In_Ga–Mg_Ga(0)", "centre": "attractive", "energy_released_eV": {"HSE06": 0.12, "DD-r²SCAN": 0.37, "HISS": 0.44}, "barrier_rests_on_an_extended_curve_in": "HSE06, DD-r²SCAN and HISS", "barrier_on_the_curves_eV": {"HSE06": 0.04, "DD-r²SCAN": 0.0, "HISS": 0.02}, "Marcus's_barrier_eV": {"HSE06": 0.06, "DD-r²SCAN": 0.01, "HISS": 0.03}, "absorbed_light_that_frees_the_carrier_eV": {"HSE06": 0.63, "DD-r²SCAN": 1.02, "HISS": 1.28}, "doubts_on_the_cross_section": "A value over 3.2e-14 cm² passes what s-wave scattering allows at 300 K, so it only shows that the capture is very fast.", "direct_multiphonon_cross_section_at_300_K_cm²": {"HSE06": 3.5e-13, "DD-r²SCAN": 2.8e-12, "HISS": 1.5e-12}, "its_range_among_the_hybrids_in_decades": 0.9, "in_HSE06": {"coupling_eV_per_u½Å": 0.15, "coupling_taken_at": "In_Ga–Mg_Ga(0)", "Sommerfeld_factor_at_300_K": 12.0, "coefficient_at_300_K_cm³_per_s": 3.6e-06, "cross_section_cm²": {"150 K": 6.2e-13, "450 K": 2.7e-13}, "its_activation_energy_near_300_K_eV": -0.02}}, "agreement_between_methods": {"the_level_lies": {"in the gap's lower half": "HSE06, DD-r²SCAN and HISS"}, "the_lower_barrier_on_the_curves_is": {"the hole's": "HSE06, DD-r²SCAN and HISS"}, "the_electron's_capture_is": {"inverted": "HSE06, DD-r²SCAN and HISS"}, "the_hole's_capture_is": {"not inverted": "HSE06, DD-r²SCAN and HISS"}, "range_of_λ_among_the_hybrids_as_percent_of_its_mean": 54}, "atoms_in_HSE06": {"orbital_that_takes_the_carrier": "By Löwdin's projections at x = 0.25 and one k-point, which can make like atoms differ, it has 43% on N7 (mostly p) and 8% on N2 (mostly p), and 11% on the half of the atoms that is furthest from the defect.", "bonds_and_near_distances_that_change_most_Å_from_0_to_-1": ["N7–Mg1 2.168 → 2.029", "Ga1–N7 1.972 → 1.908", "Ga3–N7 1.951 → 1.902", "Ga2–N7 1.950 → 1.904", "N3–Mg1 2.017 → 2.050", "N8–Ga1 1.929 → 1.961"], "columns": "atom | place at x = 0, in Å from the defect's middle | move to x = 1, in Å | moments at x = 0 and 1, in μB | Bader charges likewise", "nearest_atoms": ["In1 | -0.80 0.43 1.31 | 0.00 0.01 0.00 | 0.00 0.00 | 1.58 1.58", "Mg1 | 0.80 -0.43 -1.31 | 0.00 -0.06 0.01 | 0.03 0.00 | 1.68 1.69", "N1 | 2.47 0.48 -1.94 | -0.01 0.01 0.01 | 0.02 0.00 | -1.80 -1.80", "N2 | 0.92 -0.58 0.69 | 0.00 0.03 0.03 | 0.07 0.00 | -1.75 -1.77", "N3 | -0.90 0.48 -1.90 | 0.01 0.01 0.01 | 0.02 0.00 | -1.81 -1.81", "N4 | -2.54 -0.55 0.65 | 0.00 0.00 0.00 | 0.00 0.00 | -1.67 -1.67", "N5 | -0.81 2.42 0.65 | 0.00 0.01 0.00 | 0.00 0.00 | -1.67 -1.67", "N6 | -0.81 0.44 3.43 | -0.01 0.00 0.01 | 0.01 0.00 | -1.67 -1.68", "N7 | 0.78 -2.50 -1.95 | 0.00 0.08 0.01 | 0.52 0.00 | -1.46 -1.80", "N8 | 0.78 -0.46 -4.47 | 0.00 -0.01 0.00 | 0.01 0.00 | -1.69 -1.69", "Ga1 | 0.78 -2.31 -3.91 | 0.00 -0.02 0.07 | 0.02 0.00 | 1.68 1.68", "Ga2 | 2.42 -3.26 -1.22 | -0.06 0.02 -0.04 | 0.01 0.00 | 1.69 1.69", "Ga3 | -0.87 -3.25 -1.23 | 0.07 0.02 -0.04 | 0.01 0.00 | 1.68 1.68", "N9 | -0.82 -5.08 -1.89 | -0.01 -0.01 0.00 | 0.05 0.00 | -1.66 -1.69"]}, "curves_in_HSE06": {"columns": "x | Q in u½Å | the cell's energy in eV above its own minimum, of In_Ga–Mg_Ga(0) | of In_Ga–Mg_Ga(-1). Brackets mark a point that the curve leaves out, as one charge's electrons are changing their state there or before it, and a dash one that wasn't obtained.", "points": ["-3.35 | -4.48 | 2.589 | 5.651", "-2.48 | -3.31 | 1.397 | 3.790", "-1.66 | -2.21 | 0.601 | 2.315", "-1.46 | -1.95 | 0.457 | 2.001", "0.00 | 0.00 | 0.000 | 0.361", "0.25 | 0.33 | 0.006 | 0.206", "0.50 | 0.67 | (0.004) | 0.093", "0.75 | 1.00 | (-0.028) | 0.024", "1.00 | 1.34 | (-0.045) | 0.000", "1.61 | 2.15 | (0.106) | 0.149", "2.22 | 2.97 | (0.568) | 0.616", "2.81 | 3.76 | (1.362) | 1.418", "3.41 | 4.55 | (2.557) | 2.623"]}, "host_crystal": {"primitive_cell_Å": ["3.1839 0.0000 0.0000", "-1.5920 2.7574 0.0000", "0.0000 0.0000 5.1846"], "supercell_matrix": [[3, -1, 1], [-2, -3, 2], [1, -2, -2]], "nearest_image_Å": 12.6, "means_over_directions_in_r²SCAN": {"optical_permittivity": 5.43, "static_permittivity": 9.95, "mean_longitudinal_optical_phonon_meV": 91}, "masses_of_one_band_and_valley_in_HSE06": {"electron": {"density_of_states": 0.2, "harmonic_mean": 0.2}, "hole": {"density_of_states": 1.4, "harmonic_mean": 0.51}}}, "notes_on_the_results": {"notes_with_values_in_HSE06_unless_they_name_another_method": ["In r²SCAN a carrier spread over the cell on relaxing, so there are no values."]}, "run_times": ["HSE06 relaxation and search for lower electronic states in our DFT code, 3 runs (156 atoms): 21 to 31 s each on one H100.", "HSE06 in our DFT code: both charges' relaxations, the points of both curves, and the searches for lower electronic states (156 atoms): 190 s on one H100.", "HSE06 relaxation of the perfect supercell, and band edges in the primitive cell, in our DFT code (156 atoms): 19 s on one H200.", "HSE06 electron–phonon couplings with the band edges in our DFT code (156 atoms): 94 s on one H100.", "DD-r²SCAN in our DFT code: both charges' relaxations, the points of both curves, and the searches for lower electronic states (156 atoms): 252 s on one H100.", "DD-r²SCAN relaxation of the perfect supercell, and band edges in the primitive cell, in our DFT code (156 atoms): 17 s on one H200.", "HISS in our DFT code: both charges' relaxations, the points of both curves, and the searches for lower electronic states (156 atoms): 246 s on one H100.", "HISS relaxation of the perfect supercell, and band edges in the primitive cell, in our DFT code (156 atoms): 28 s on one H200.", "r²SCAN in our DFT code: both charges' relaxations, the points of both curves, and the searches for lower electronic states (156 atoms): 644 s on 32 vCPUs (AMD EPYC 9755).", "r²SCAN relaxation of the perfect supercell, and band edges in the primitive cell, in our DFT code (156 atoms): 12 s on one H200."]}